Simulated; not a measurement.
{"formula": "CuTe3", "space_group": "R-3m", "property": "optical response and colour of a metal", "method": {"name": "r²SCAN+rVV10", "program": "dft", "known_error": "In our tests on 21 metals, its reflectance near 633 nm missed the measured one by 4 percentage points in the median, but by 19 to 28 in copper, TiN and AuAl₂, and in an earlier test by 38 in VN."}, "notes": ["The spectrum is that of independent particles, without local fields or spin–orbit coupling. The free electrons' damping isn't calculated, but taken as 0.1 eV. The transitions between bands are smeared by 0.1 eV, and their lifetimes, which would smooth peaks and dips, are left out.", "A reflectance is a flat surface's at normal incidence, and the colour is that of its mirror reflection in daylight. They and ε are means over polarisations. The film is free-standing and has that mean ε, and the sunlight is AM1.5G. The sphere is far smaller than the wavelength, and a value for a range is a mean over photon energy.", "r²SCAN+rVV10 puts the filled d bands of Cu too high, so any transitions from them begin too low, in a true metal by some tenths of an eV.", "The lowest plasmon is taken as the first energy at which ε₁ rises through zero with an ε₂ under 2, or under 5 if that zero is sharp. The strongest peak of energy loss can lie far higher. Over 8 eV ε₁ often grazes zero, so the plasmon can be many eV wide, and another zero could have counted. Its energy hasn't been tested against measurement."], "structure": {"cell": {"a": 4.014, "c": 21.535}, "sites": [["Cu", "3a", 0, 0, 0], ["Te", "3b", 0, 0, 0.5], ["Te", "6c", 0, 0, 0.2684]], "relaxed_in": "r²SCAN+rVV10", "starting_structure": "a calculated one from the Alexandria database"}, "values": {"unscreened_plasma_energy_of_free_electrons_eV": 7.03, "least_unscreened_plasma_energy_over_polarisations_eV": 6.19, "polarisation_of_plasmon_and_onset": "along c", "lowest_plasmon_eV": 17.47, "interband_onset_eV": null, "reflectance_percent": {"450 nm": 87, "550 nm": 88, "633 nm": 88, "650 nm": 88}, "permittivity_at_633_nm": {"ε1": -33, "ε2": 14}, "interband_ε2": {"0.5 eV": 112, "0.75 eV": 111, "1 eV": 85, "1.25 eV": 45, "1.5 eV": 35, "2 eV": 12, "3 eV": 2.9, "5 eV": 3.5}, "plasmonic_quality_−ε1/ε2_at_633_nm": 2.4, "colour_CIELAB": {"L*": 95, "a*": -1, "b*": 0, "C*": 1}, "sunlight_absorbed_by_an_opaque_piece_percent": 14, "daylight_through_a_10_nm_film_percent": 21, "width_of_hyperbolic_range_eV": 0.0, "absorption_of_a_small_sphere_in_water_um2_per_um3": {"400 to 700 nm": 7.3, "700 to 1350 nm": 1.5}, "mean_interband_ε2_from_800_to_2500_nm": 76}, "ground_state": {"method": "r²SCAN+rVV10", "program": "dft", "energy_above_hull_meV_per_atom": 87, "magnetic_order": "none"}, "notes_on_the_results": {"notes": ["The free electrons' plasma energy is 7.03 eV (6.2 across c and 8.5 along c). The plasmon is given for light polarised along c, where the crystal conducts best. With the transitions between bands, the lowest plasmon lies at 17.47 eV, where that polarisation's ε₁ rises through zero and ε₂, with the free electrons' part, is 0.39.", "Up to 8 eV, the mean ε₂ of the transitions between bands has a local peak of 6.3 at 6.6 eV. For light polarised along c, the ε₂ of the transitions between bands is already over 1 at 0.3 eV, the lowest energy that is looked at, so no onset is given. A clear window, in which it stays under 1 just above the plasmon, is looked for only where the plasmon lies under 5 eV.", "At 633 nm, depending on the polarisation, it reflects 86% across c and 92% along c, a contrast of 6 points.", "Between 0.5 and 5 eV, a small sphere of it in water absorbs with its most prominent peak at 3.72 eV, where its cross-section for each volume is 138 μm² per μm³ and ε is −3.5 + 2.2i for the polarisation that absorbs most. The sphere's plasmon needs ε₁ near −3.5 and a small ε₂.", "From 4.64 eV to 6.55 eV, ε₁ is negative for one polarisation and positive for another. But to count as hyperbolic it has to be larger in size than ε₂ in both, and no such range is 0.05 eV wide. Within that stretch it comes nearest at 6.08 eV, where ε is 1.8 + 5.1i across c and −1.7 + 1.9i along c."]}, "run_times": {"this_property": ["r²SCAN+rVV10 single point with independent-particle optics (4 atoms, 722 k-points, 361-point k-mesh for the optics, 64 bands, k·p interpolation between the k-points): 35 s on 4 vCPUs (AMD EPYC)."]}}